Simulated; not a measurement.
{"formula": "CuScSb2S5", "space_group": "Cmc2_1", "property": "point defect", "of": {"defect": "N on S's site", "site": ["S", "4a", 0, 0.2115, 0.795]}, "method": {"name": "DD-RSH-CAM supercell at one k-point, with the atoms held where r²SCAN+rVV10 left them after a search in PBEsol, and corrected for its size", "program": "VASP 6.6.1, with our DFT code for the band gap and the permittivities, and pydefect 0.10.1 for the correction", "known_error": "Four deep acceptors' levels were 0.4 to 1.2 eV deeper than measured."}, "notes": ["VASP then ran DD-RSH-CAM on four of the defect's structures and on the perfect cell, with the atoms held. Those are the states that were stable in r²SCAN or might become so, and the hybrid hasn't tested any other charge. The valence-band top is the perfect cell's highest level, moved by r²SCAN's step from its k-point to the true top, and the gap of 1.7 eV is DD-RSH-CAM's by our DFT code. These values leave out spin–orbit coupling, which narrows the ground state's gap by 0.02 eV. DD-RSH-CAM's share of exact exchange falls from 100% at short range to 11% at long range, which is the inverse of the crystal's electronic permittivity, and is half way between at 0.4 Å. In our tests DD-RSH-CAM gives Cu₂O its measured gap, but makes those of CuCl, CuBr and CuI 0.5 to 0.8 eV too wide.", "The remaining notes are on the crystal's structure and ground state.", "r²SCAN+rVV10 puts Cu's and Ag's filled d levels too high, so such a compound's gap is typically 0.6 to 1.1 eV too narrow, and can close."], "caution": "Some of these results are doubtful; see the notes after them.", "values": {"host_band_gap_eV": 1.68, "stable_charges": null, "transition_levels": [{"charges": "+2/-1", "above_valence_band_eV": null, "below_conduction_band_eV": null}]}, "structure": {"cell": {"a": 3.777, "b": 17.925, "c": 11.718}, "sites": [["Cu", "4a", 0, 0.0737, 0], ["Sc", "4a", 0, 0.2997, 0.4495], ["Sb", "4a", 0, 0.3491, 0.7845], ["Sb", "4a", 0, 0.4123, 0.1866], ["S", "4a", 0, 0.0058, 0.163], ["S", "4a", 0, 0.1524, 0.4346], ["S", "4a", 0, 0.189, 0.0922], ["S", "4a", 0, 0.2115, 0.795], ["S", "4a", 0, 0.4412, 0.395]], "relaxed_in": "r²SCAN+rVV10", "starting_structure": "a calculated one from the Alexandria database"}, "ground_state": {"method": "r²SCAN+rVV10", "program": "our DFT code", "energy_above_hull_meV_per_atom": 16, "magnetic_order": "none"}, "notes_on_the_results": {"notes": ["Charges from +3 to −1 were calculated, in a supercell of 54 atoms whose images lie 10.6 Å apart. There, at one mean-value k-point, away from Γ, VASP relaxed 19 defect structures with PBEsol, and then, with r²SCAN+rVV10, the best at each charge that the defect held. A relaxation stops, often at its first step in the second functional, once it is predicted to gain under 4 meV more in the first or 8 meV in the second, and that gain is counted. One that runs out of steps may have up to 50 meV left. The size correction (after Kumagai and Oba) uses a static permittivity of 13 to 40 by axis. Of three sites it is on the one that is lowest at a charge of −1, by 0.21 and 0.47 eV in PBEsol. Its other charges were started only there, and on another site its levels may differ. Of the five sites that S has, only three were calculated.", "As the Fermi level rises through the gap, the defect's charge seems to go from +2 to −1. (+2/−1) isn't settled: at a charge of +1, a further electron may well be held like the one before it, but this method can't show by how much. The charge of −1 may not be stable at all, since the state at a charge of +1 may lie lower.", "Counting from the valence-band top, the study from r²SCAN+rVV10's energies, in HSE06's gap of 1.6 eV, has (0/−1) shallow, about 0.027 eV from the valence-band top by a hydrogen-like model.", "At a charge of −1, it has 1 Sb at 2.03 Å and 2 Sc at 2.08 Å, where S had 1 Sb at 2.47 Å and 2 Sc at 2.62 Å, and lies 0.5 Å off the site. At a charge of +2, with one unpaired electron and 59% of the atoms' spin on one N and one S, it has 1 S at 1.68 Å and 1 Sc at 2.10 Å, where S had 1 Sb at 2.47 Å and 2 Sc at 2.62 Å (of which 1 Sc is now 4.23 Å away and 1 Sb is now 5.29 Å away), and lies 2.4 Å off the site, and one Sb atom has moved 0.9 Å away from the defect's site.", "In DD-RSH-CAM some of the charge is in a band at a charge of 0, so that state is left out.", "At a charge of +3, DD-RSH-CAM leaves a force of 1.6 eV/Å, net of any in the perfect cell, on an atom of a localised state that misses being stable by 0.41 eV, so that state might gain up to some tenths of an eV by relaxing.", "These further numbers aren't settled. By DD-RSH-CAM's own states, at +3, +2, 0 and −1, (+2/−1) lies 0.07 eV above the valence-band top.", "At a charge of +2 it has moved so far that it is really an interstitial beside a vacancy. Only the nearest neighbours are listed, so longer bonds may be left out."]}, "run_times": {"this_property": ["Our DFT code, r²SCAN DFPT permittivity and Born charges with their ground state (18 atoms, 81 k-points, further k-points of its own for the field's response): 1.9 min on 16 vCPUs (Intel Xeon).", "Our DFT code, RPA@r²SCAN dielectric matrix at one q-point with its ground state (18 atoms, 3 k-points, 1,655 empty bands, 150 eV screening cutoff): 2.4 min on 16 vCPUs (Intel Xeon).", "Our DFT code, DD-RSH-CAM single point (18 atoms, 60 k-points): 3.6 min on 32 vCPUs (Intel Xeon).", "Our DFT code, DD-RSH-CAM's screened stand-in single point with band energies (18 atoms, 60 k-points, bands at 2 k-points): 4.3 min on 32 vCPUs (Intel Xeon).", "Our DFT code, r²SCAN single point, 2 runs (18 atoms): 16 s (24 k-points) and 47 s (120 k-points) on 4 vCPUs (AMD EPYC).", "Our DFT code, r²SCAN single point with band energies, 2 runs (18 atoms, 81 k-points): 16 s (bands at 16 k-points) and 26 s (bands at 86 k-points) on 16 vCPUs (AMD EPYC).", "Our DFT code, HSE06 single point with band energies (18 atoms, 60 k-points, bands at 2 k-points): 2.4 min on 32 vCPUs (Intel Xeon).", "Our DFT code, r²SCAN single point with band energies (18 atoms, 81 k-points, bands at 4 k-points): 25 s on 4 vCPUs (Intel Xeon).", "Our DFT code, r²SCAN DFPT Γ-point phonons, permittivity and Born charges with their ground state (18 atoms, 81 k-points, further k-points of its own for the field's response): 2.3 min on 16 vCPUs (Intel Xeon).", "pydefect, finite-size charge corrections, 24 runs: 2 to 3 s each on 4 vCPUs (AMD EPYC), summing to 57 s.", "Its runs, timed or not, include those on the perfect crystal, and the semilocal search for the defect's structures."]}}